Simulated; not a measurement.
{"formula": "Cu5AuZn2", "space_group": "Pbam", "property": "Bader charges", "method": {"name": "r²SCAN, with Bader's analysis of the density", "program": "our DFT code", "known_error": "In our tests on over 100 crystals, our DFT code's and VASP's mean charges of an element differed by 0.01 e in the median, and by about 0.3 e at most, in perchlorates, where our DFT code's match a calculation with all the electrons."}, "notes": ["Sites are numbered by element in the order of the structure's list, and are given only where an element's atoms differ by 0.05 e or more.", "A Bader charge is not an oxidation state: in a salt it's usually smaller, and in an alloy it also counts how the atoms share the space.", "Our own script averages the atoms' charges, and gives any maximum of the density on a bond between two like atoms of a non-metal or metalloid to those atoms.", "Electrons between the atoms, as in an electride, count as an atom's unless the density has a maximum there.", "The values leave out spin–orbit coupling."], "values": {"mean_charges_e": {"Cu": 0.01, "Au": -0.71, "Zn": 0.33}, "charges_of_unlike_sites_e": {"Cu1": 0.04, "Cu2": -0.02, "Cu3": 0.02}, "mean_basin_volumes_Å3": {"Cu": 12.0, "Au": 18.7, "Zn": 11.6}}, "structure": {"cell": {"a": 5.244, "b": 10.5, "c": 3.704}, "sites": [["Cu", "2a", 0, 0, 0], ["Cu", "4g", 0.0021, 0.2451, 0], ["Cu", "4h", 0.2433, 0.1306, 0.5], ["Au", "2c", 0, 0.5, 0], ["Zn", "4h", 0.2417, 0.8707, 0.5]], "relaxed_in": "r²SCAN", "starting_structure": "a calculated one from the Alexandria database"}, "ground_state": {"method": "r²SCAN", "program": "our DFT code", "energy_above_hull_meV_per_atom": 5, "magnetic_order": "none"}, "run_times": {"this_property": ["Our DFT code, r²SCAN single point with Bader charges (16 atoms, 420 k-points): 16 s on 16 vCPUs (AMD EPYC)."]}}